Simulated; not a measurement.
{"material": "amorphous SiO₂/largely crystalline HfO₂ with an oxide layer of 50% Mo and 50% Yb", "family": "dipole layers between amorphous silica and largely crystalline hafnia", "design": {"dopant": "Yb", "codopant": "Mo", "share": 50}, "added_cations_1e14_per_cm2": {"Mo": 3.63, "Yb": 3.63}, "method": "Learned potentials made this structure. NEP89 quenched the two films, and PET-MAD relaxed them, and then, with every mass set to 25 u, melted the middle of the stack at 5000 K, held it at 3200 K for 4.5 ps, cooled it to 1400 K in 9 ps and then to 100 K, and relaxed it. r²SCAN in VASP at 420 eV (PAW, Γ point, dipole correction) then relaxed it for up to 12 steps, towards 0.12 eV/Å. Atoms tagged 0 stayed where the potentials put them, and those tagged 2 moved as one body. A threshold shift is the vacuum step of a blank, which is the same stack with a layer of HfO₂, less this stack's. The learned potential is poor for open 4f shells, so it melted Lu in place of Yb, and only the DFT relaxation tells the two apart. There Yb is trivalent, with its 4f electrons held in the core, so their levels are left out of the gap. Our DFT code has no PAW file of Eu, Gd or Yb with 4f in the core, so VASP calculated these cells. The undoped ones are our DFT code's.", "check_against_measurements": "This method missed its check: for six elements, differences between mean shifts were 0.32 V off, where 0.25 was allowed and predicting no change gives 0.44. That supports a large change's direction, and not its size. The other quantities are unchecked. No measured shift was compared for Mo. No measured shift was compared for Yb.", "limits": "There is no silicon channel, gate metal or fixed charge, and the layer was put at the interface by hand. The potentials have no explicit long-range electrostatics. PET-MAD's energies favour large dipoles more than r²SCAN's do, so it probably exaggerates differences between layers. The slab's free faces can set its gap. The melt's height is fixed by an assumed volume for each oxide, which the added thickness mostly repeats.", "note": "This is one small glass. Its step scatters from glass to glass by 0.6 to 1.2 V, depending on the layer, so only the mean of many is a prediction. A state's shares are of its weight inside VASP's PAW spheres, and another division would give other shares.", "zero_of_the_shifts": "The blank only adds HfO₂ to HfO₂, which should shift nothing, yet its vacuum step lies 0.26 ± 0.05 V from that of the stack with no layer, for an unknown cause. So the zero of these shifts is unsure by about that much, and those from the blank were mostly more negative than the measured ones. This layer's mean shift is negative from the blank and positive from the stack with no layer, so the calculation doesn't show which way it moves a threshold.", "threshold_shift_of_all_cells_V": {"mean": -0.118, "standard_error": 0.078, "cells": 128, "mean_from_the_stack_with_no_layer": 0.147}, "r2SCAN": {"vacuum_step_hafnia_less_silica_eV": -1.376, "slab_gap_eV": 1.924, "highest_filled_state_shares": {"Si": 0.0, "O": 0.92, "Hf": 0.08, "Mo": 0.0, "Yb": 0.0}, "lowest_empty_state_shares": {"Si": 0.0, "O": 0.22, "Hf": 0.09, "Mo": 0.68, "Yb": 0.01}, "threshold_shift_V": -0.556, "largest_force_left_eV_per_angstrom": 0.226, "dopants": {"Mo": {"effective_coordination_number": 4.18, "oxygen_bond_angstrom": 1.808, "share_of_its_oxygens_on_Si": 0.0, "share_of_its_oxygens_on_Hf": 0.65}, "Yb": {"effective_coordination_number": 5.01, "oxygen_bond_angstrom": 2.207, "share_of_its_oxygens_on_Si": 0.32, "share_of_its_oxygens_on_Hf": 0.63}}, "Si_O_Si_bridges": 44, "oxygens_on_one_Si": 8, "O_O_bonds": 0}, "structure_from_the_learned_potentials": {"cell_angstrom": [10.5, 10.5, 30.0], "elements": "Si O O O O Si Si O O O Si O Si O O Si Si O Si Si O O O O O O O Si O O Si O O O O O O O Si O Si Si O O Si O Si O O O O Si O O O O Si O O O Si O O Si O O Si O O Si Si Si O Hf Hf O O O O O O O O Hf O Hf O O O O O Hf O Hf O Hf O O O O O Hf Hf O O Hf Hf O O O O O Hf Hf O O O O Hf Hf O O O O Hf Hf O O O O Hf Hf O O Hf Hf O Hf Hf O O O Hf O O Mo Yb Yb O Yb Yb O O O O O Mo O O Mo O O Mo O O O O O O O", "tags": "00000101101101110010101010110010110000110110010101101101111000011010010022122212111111222121212112212111221211122211112212211211122222211221221111111111111111111111111111", "positions_angstrom": [[2.89, 8.423, 5.875], [7.888, 6.806, 6.223], [8.286, 2.009, 7.202], [9.665, 8.575, 5.727], [4.387, 8.602, 5.3], [9.029, 1.991, 14.546], [6.776, 9.222, 8.757], [4.08, 3.378, 9.945], [1.723, 6.747, 12.303], [8.072, 8.752, 7.893], [9.539, 0.255, 12.065], [8.706, 9.376, 11.956], [1.938, 3.24, 6.942], [7.128, 10.376, 9.806], [5.255, 0.19, 16.733], [9.43, 6.275, 9.868], [1.843, 8.073, 8.416], [3.144, 2.26, 6.463], [5.764, 7.11, 13.821], [1.388, 6.0, 6.417], [6.13, 2.09, 10.601], [4.971, 0.527, 5.71], [3.547, 6.724, 17.176], [1.742, 9.541, 5.518], [6.759, 6.04, 14.451], [8.966, 5.626, 8.412], [10.092, 5.197, 10.947], [1.046, 6.004, 11.039], [0.643, 9.047, 7.875], [0.4, 2.81, 6.638], [0.191, 1.394, 10.311], [2.182, 4.626, 6.179], [9.244, 1.592, 11.108], [8.676, 3.338, 13.772], [7.006, 9.18, 5.465], [5.868, 2.868, 6.154], [1.496, 6.551, 7.948], [10.315, 5.756, 6.119], [8.149, 7.862, 12.088], [2.738, 8.347, 9.813], [8.16, 8.385, 6.298], [6.083, 0.52, 10.921], [2.36, 3.541, 13.386], [10.125, 0.452, 6.247], [8.85, 5.644, 6.788], [1.479, 2.362, 10.649], [0.329, 9.528, 6.337], [0.386, 7.159, 9.986], [4.987, 1.571, 8.214], [0.469, 0.02, 11.217], [4.548, 10.421, 10.606], [9.874, 1.693, 7.219], [6.339, 0.25, 12.469], [5.623, 8.276, 9.751], [2.157, 7.042, 5.44], [8.261, 7.146, 10.592], [4.199, 8.826, 10.4], [2.206, 4.976, 10.626], [6.569, 7.861, 12.581], [5.635, 9.435, 7.63], [4.702, 1.822, 6.621], [6.578, 3.609, 8.516], [3.113, 8.473, 7.492], [3.033, 7.352, 13.023], [9.529, 0.735, 13.62], [1.97, 3.516, 8.527], [2.464, 3.509, 10.022], [10.328, 1.296, 8.704], [8.047, 4.34, 6.324], [5.428, 2.723, 9.31], [7.188, 3.207, 7.046], [5.518, 9.542, 6.016], [3.547, 2.011, 22.873], [0.046, 0.541, 24.266], [9.851, 2.059, 17.843], [7.042, 2.01, 22.877], [5.291, 4.498, 24.642], [5.297, 6.939, 24.693], [5.15, 3.321, 13.601], [5.298, 9.748, 24.639], [8.043, 8.267, 16.052], [9.968, 2.172, 15.849], [8.824, 8.36, 21.049], [2.708, 7.285, 19.602], [7.643, 2.6, 18.567], [10.234, 7.301, 19.89], [0.043, 4.539, 22.685], [0.041, 7.262, 22.88], [0.051, 9.79, 22.681], [5.794, 0.594, 20.258], [1.799, 9.745, 24.636], [1.678, 7.783, 16.263], [3.544, 4.539, 22.687], [8.88, 6.62, 15.121], [0.044, 2.013, 22.879], [3.64, 4.193, 20.577], [1.23, 5.774, 20.11], [3.544, 7.26, 22.883], [8.792, 4.498, 24.641], [4.091, 6.014, 20.176], [7.048, 7.258, 22.874], [0.006, 4.078, 20.393], [6.61, 1.576, 16.996], [2.592, 8.04, 14.4], [1.798, 1.686, 24.689], [3.547, 0.54, 24.264], [3.914, 10.242, 20.515], [8.79, 6.943, 24.7], [3.662, 1.128, 18.767], [2.866, 9.603, 16.571], [1.869, 3.357, 21.033], [3.55, 9.785, 22.682], [7.045, 5.792, 24.27], [8.793, 3.128, 23.168], [1.26, 7.528, 18.234], [6.992, 8.93, 18.515], [5.292, 8.703, 21.103], [8.366, 0.537, 20.675], [7.043, 0.543, 24.268], [8.794, 8.378, 23.165], [1.553, 8.277, 20.921], [1.792, 4.495, 24.641], [8.798, 9.751, 24.633], [3.676, 4.054, 18.408], [7.157, 2.153, 20.52], [1.794, 8.376, 23.165], [10.021, 9.433, 19.081], [2.026, 0.362, 20.714], [3.831, 8.903, 18.997], [5.292, 1.691, 24.695], [5.293, 3.13, 23.168], [5.297, 8.376, 23.166], [1.788, 6.937, 24.695], [7.045, 9.788, 22.684], [0.04, 5.791, 24.271], [7.102, 9.406, 20.49], [3.139, 2.163, 16.134], [1.795, 3.128, 23.165], [3.541, 5.79, 24.272], [6.011, 5.816, 17.626], [8.792, 1.691, 24.695], [7.045, 4.536, 22.686], [0.096, 0.108, 20.664], [0.298, 6.628, 15.549], [1.17, 1.012, 17.604], [8.99, 9.076, 17.43], [4.802, 9.939, 13.529], [8.186, 5.181, 18.22], [10.019, 3.964, 18.342], [5.242, 8.609, 17.226], [6.928, 3.931, 14.737], [5.334, 3.192, 20.97], [8.723, 3.246, 21.107], [4.364, 6.419, 13.286], [9.078, 7.256, 18.131], [5.386, 8.32, 14.881], [2.874, 0.788, 17.237], [8.374, 5.002, 16.134], [5.794, 3.346, 16.629], [4.447, 5.037, 17.16], [9.139, 5.655, 20.133], [7.492, 1.691, 15.244], [3.602, 2.841, 14.279], [3.848, 4.593, 15.555], [8.468, 0.384, 17.432], [10.479, 9.123, 16.476], [9.004, 7.068, 13.19], [3.817, 8.526, 12.064], [3.575, 1.098, 13.836], [10.469, 1.893, 19.773]]}, "structure_after_r2SCAN": {"cell_angstrom": [10.5, 10.5, 30.0], "elements": "Si O O O O Si Si O O O Si O Si O O Si Si O Si Si O O O O O O O Si O O Si O O O O O O O Si O Si Si O O Si O Si O O O O Si O O O O Si O O O Si O O Si O O Si O O Si Si Si O Hf Hf O O O O O O O O Hf O Hf O O O O O Hf O Hf O Hf O O O O O Hf Hf O O Hf Hf O O O O O Hf Hf O O O O Hf Hf O O O O Hf Hf O O O O Hf Hf O O Hf Hf O Hf Hf O O O Hf O O Mo Yb Yb O Yb Yb O O O O O Mo O O Mo O O Mo O O O O O O O", "tags": "00000101101101110010101010110010110000110110010101101101111000011010010022122212111111222121212112212111221211122211112212211211122222211221221111111111111111111111111111", "positions_angstrom": [[2.89, 8.423, 5.875], [7.888, 6.806, 6.223], [8.286, 2.009, 7.202], [9.665, 8.575, 5.727], [4.387, 8.602, 5.3], [9.509, 1.766, 14.423], [6.776, 9.222, 8.757], [4.119, 3.355, 9.946], [1.866, 6.701, 12.254], [8.072, 8.752, 7.893], [9.747, 0.091, 11.961], [8.784, 9.309, 11.9], [1.938, 3.24, 6.942], [7.147, 10.357, 9.816], [5.685, -0.27, 16.176], [9.491, 6.242, 9.836], [1.843, 8.073, 8.416], [3.144, 2.26, 6.463], [6.012, 6.727, 13.668], [1.388, 6.0, 6.417], [6.141, 2.029, 10.615], [4.971, 0.527, 5.71], [3.938, 6.286, 17.063], [1.742, 9.541, 5.518], [7.079, 5.61, 14.08], [8.966, 5.626, 8.412], [10.173, 5.159, 10.898], [1.122, 5.985, 11.004], [0.643, 9.047, 7.875], [0.4, 2.81, 6.638], [0.281, 1.339, 10.262], [2.182, 4.626, 6.179], [9.384, 1.49, 11.146], [9.136, 3.139, 13.695], [7.006, 9.18, 5.465], [5.868, 2.868, 6.154], [1.496, 6.551, 7.948], [10.315, 5.756, 6.119], [8.286, 7.784, 12.007], [2.776, 8.302, 9.804], [8.16, 8.385, 6.298], [6.055, 0.448, 10.924], [2.712, 3.324, 13.231], [10.125, 0.452, 6.247], [8.85, 5.644, 6.788], [1.553, 2.303, 10.626], [0.329, 9.528, 6.337], [0.435, 7.154, 9.983], [4.987, 1.571, 8.214], [0.59, -0.123, 11.004], [4.554, 10.386, 10.479], [9.874, 1.693, 7.219], [6.294, 0.069, 12.451], [5.69, 8.236, 9.722], [2.157, 7.042, 5.44], [8.304, 7.104, 10.511], [4.256, 8.784, 10.351], [2.268, 4.948, 10.597], [6.746, 7.721, 12.574], [5.635, 9.435, 7.63], [4.702, 1.822, 6.621], [6.578, 3.609, 8.516], [3.113, 8.473, 7.492], [3.281, 7.196, 12.867], [9.974, 0.497, 13.516], [1.97, 3.516, 8.527], [2.51, 3.473, 10.007], [10.328, 1.296, 8.704], [8.047, 4.34, 6.324], [5.461, 2.692, 9.322], [7.188, 3.207, 7.046], [5.518, 9.542, 6.016], [3.983, 1.462, 22.563], [0.482, -0.009, 23.956], [10.18, 1.597, 17.656], [7.478, 1.461, 22.568], [5.727, 3.949, 24.333], [5.733, 6.39, 24.384], [5.49, 2.885, 13.449], [5.734, 9.198, 24.33], [8.538, 7.798, 15.79], [10.459, 1.871, 15.717], [9.23, 7.846, 20.761], [3.134, 6.739, 19.307], [8.028, 2.076, 18.311], [10.683, 6.824, 19.66], [0.479, 3.989, 22.376], [0.477, 6.712, 22.571], [0.488, 9.24, 22.372], [6.216, 0.079, 20.031], [2.235, 9.195, 24.327], [1.964, 7.452, 16.048], [3.98, 3.99, 22.378], [9.255, 6.171, 14.801], [0.48, 1.464, 22.57], [4.058, 3.662, 20.295], [1.682, 5.248, 19.799], [3.98, 6.71, 22.574], [9.228, 3.949, 24.332], [4.527, 5.472, 19.865], [7.485, 6.708, 22.565], [0.435, 3.59, 20.133], [6.995, 1.127, 16.713], [2.956, 7.875, 14.286], [2.234, 1.137, 24.38], [3.983, -0.009, 23.955], [4.349, 9.73, 20.272], [9.226, 6.393, 24.391], [4.175, 0.618, 18.502], [3.298, 9.214, 16.425], [2.293, 2.842, 20.76], [3.986, 9.235, 22.373], [7.481, 5.242, 23.96], [9.229, 2.579, 22.858], [1.633, 7.07, 17.996], [7.382, 8.523, 18.227], [5.743, 8.174, 20.81], [8.793, 0.041, 20.393], [7.479, -0.007, 23.959], [9.23, 7.829, 22.856], [1.993, 7.727, 20.653], [2.228, 3.945, 24.332], [9.234, 9.202, 24.324], [4.041, 3.517, 18.156], [7.574, 1.643, 20.258], [2.23, 7.826, 22.856], [10.44, 8.985, 18.842], [2.456, -0.146, 20.436], [4.219, 8.403, 18.789], [5.728, 1.142, 24.386], [5.73, 2.581, 22.858], [5.733, 7.827, 22.857], [2.224, 6.387, 24.386], [7.481, 9.238, 22.375], [0.476, 5.241, 23.962], [7.534, 8.914, 20.226], [3.502, 1.84, 15.962], [2.231, 2.579, 22.856], [3.978, 5.24, 23.963], [6.416, 5.329, 17.474], [9.228, 1.142, 24.385], [7.482, 3.986, 22.377], [0.532, -0.342, 20.412], [0.662, 6.273, 15.246], [1.556, 0.586, 17.434], [9.386, 8.619, 17.201], [5.075, 9.627, 13.786], [8.575, 4.769, 18.024], [10.351, 3.498, 18.117], [5.577, 8.193, 17.027], [7.26, 3.557, 14.566], [5.745, 2.66, 20.682], [9.144, 2.73, 20.816], [4.569, 6.183, 13.071], [9.462, 6.828, 17.946], [5.679, 7.757, 14.895], [3.239, 0.419, 17.025], [8.664, 4.675, 15.941], [6.181, 2.879, 16.428], [4.832, 4.615, 17.005], [9.607, 5.189, 19.927], [7.971, 1.398, 15.065], [3.904, 2.505, 14.099], [4.324, 4.278, 15.35], [8.857, -0.078, 17.136], [10.908, 8.779, 16.259], [9.261, 6.964, 12.986], [4.033, 8.398, 11.991], [3.742, 0.781, 13.654], [10.905, 1.436, 19.529]]}, "run_times": ["melt and quench of 2 cells with the learned potential PET-MAD, 64 runs (170 atoms): 2,215 to 4,688 s each on 4 vCPUs (AMD EPYC, Intel Xeon).", "r²SCAN relaxation in VASP, 128 runs (170 atoms): 1,305 to 7,396 s each on 16 vCPUs (AMD EPYC, Intel Xeon).", "HSE06 single point in VASP, 4 runs (170 atoms): 1,923 to 3,424 s each on 16 vCPUs (AMD EPYC, Intel Xeon)."]}